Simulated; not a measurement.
{"step": "SiCl3F* → SiCl3* + F*", "face": "CoSi(100)", "about": "Part of a network of reactions for the thermal atomic layer deposition of CoSi on itself. The slab was cut from the crystal at rev-vdW-DF2's lattice (a = 4.419 Å), and is 7.5 Å thick, with its lowest 50% of atoms held and Co and Si outermost. In rev-vdW-DF2 it had the lowest surface energy, by only 1 to 3%, of 29 endings of 6 low-index faces that aren't polar, each in its smallest cell, at chemical potentials midway between those of the film's equilibria with its two neighbouring solids. In rev-vdW-DF2's tests of this slab with Cl, CO and an adatom, a finer k-mesh than the energies' moved an energy of adsorption by up to 0.008 eV (0.5%), a wider cell (where the site was the same) by 0.005 eV (0.3%), and more held layers by 0.01 eV (0.7%), where the percentages are of those energies' mean size. The clean slab has no moment in rev-vdW-DF2, but r²SCAN+rVV10 has a magnetic state that is 20 meV an atom lower, which isn't used.", "method": "Plane-wave PAW DFT in our DFT code. rev-vdW-DF2 made the structures and vibrations, from starts that learned potentials proposed, and r²SCAN+rVV10, optB88-vdW and RPBE are single points on those structures. optB88-vdW is close kin to rev-vdW-DF2, so their agreement shows little, and RPBE has no dispersion, so it binds large fragments too weakly. A star marks what is adsorbed. Each fragment is alone in its cell on a clean face, where a film that grows is crowded and rough. Energies are electronic, with no zero-point energy unless they say so. The slab is Co48Si48, with its lowest 48 atoms held, in a cell of 1.17 nm² by 25 Å, with a dipole correction. Its k-mesh is 2×2 shifted for structures and 3×3 for energies, which are extrapolated from a Gaussian smearing of 0.2 eV. Each energy had a search for lower electronic states. rev-vdW-DF2's also tested for a magnet, and the other methods have spin only where it found one. Wavenumbers are with the slab held still, so by the reduced mass the stretch of a bond to one of its atoms is too low, by up to about half where that atom is much the lighter. Reactants and products are each at their lowest found, and apart, from runs that aren't among those timed here. For a metal complex that any cycle doses, a whole silane, H2, O2, O3 and N2O, that is only among the forms in which it lands from the gas. Free molecules and solids were relaxed in rev-vdW-DF2 too, in cells and meshes of their own, and each method has one cutoff for them and the slab. Atoms count as bonded within 1.22 times the sum of their covalent radii plus 0.1 Å, and hollows of different stacking aren't told apart.", "search": "The learned potential PET-MAD began 18 scans and 40 guesses with the bonds half made, and refined the lowest. Another learned potential climbed from 32 copies of the lowest tops. DFT tried 2 of the lowest paths, and a lower one may exist. Moves between sites and conformers are taken to be faster than the step. One calculator jumped between all these structures, which is the likely cause of any warning on its trajectory's energy.", "known_errors": ["Against 15 barriers of small molecules on Ru, Rh, Ir and NiAl, derived from measurements (three are those of functionals that match molecular beams, one of them RPBE), the mean absolute error was 0.41 eV (46% of the mean size) in rev-vdW-DF2, 0.50 (55%) in r²SCAN+rVV10, 0.35 (39%) in optB88-vdW and 0.16 (18%) in RPBE. On average rev-vdW-DF2 put the 7 from the gas 0.56 eV (77%) too low, the 5 splittings on the surface 0.29 eV (31%) too low and the 3 recombinations 0.28 eV (22%) too high. In rev-vdW-DF2, 29 differences between them of over 0.2 eV (0.87 on average) were 58% off, and 86% had the right sign. So rev-vdW-DF2 missed our pass mark (0.2 eV and 25%, with differences under 50% off and 85% right in sign). RPBE met it. Trends between faces are barely tested. No measured case had a halogen, a precursor or a large ligand, or was on Mo or a silicide.", "A random 162 steps were searched again on PET-MAD alone, about three times as hard and from another seed. In rev-vdW-DF2 its top was over 0.1 eV lower (about 14% of a typical barrier) in 24, and that much higher in 11. Only 10 of the lower ones were converged saddles that lead to the products, and those were at most 0.5 eV lower.", "As a test of the program alone, VASP made r²SCAN+rVV10 single points on the same structures for 1099 steps of smaller fragments without spin. Its barriers differed from our DFT code's by a mean 0.004 eV (0.6% of their mean size), and by at most 0.03."], "outcome": "The top is a saddle that was converged on DFT's forces, with a negative curvature along its mode. DFT relaxations from its two sides gave the structures before and after it. Those could stop at 0.05 eV/Å, so either may be a shelf and no true minimum. It's the highest point of a path of several stages, not all of which DFT followed. The reactants are still whole on both sides of this saddle, so it only changes how they're bound. A further search went on from there towards the products, and its top lies 0.03 eV lower in rev-vdW-DF2.", "top_above_the_reactants_eV": {"rev-vdW-DF2": 0.36, "r²SCAN+rVV10": 0.4, "optB88-vdW": 0.41, "RPBE": 0.48, "range": "0.12 eV, 29% of their mean size (0.05 eV without RPBE)"}, "top_above_the_free_molecule_eV": {"rev-vdW-DF2": -0.23, "r²SCAN+rVV10": -0.31, "optB88-vdW": -0.27, "RPBE": 0.75, "range": "1.06 eV, 272% of their mean size (0.08 eV without RPBE)", "signs": "differ, but only by RPBE's"}, "reaction_energy_eV": {"rev-vdW-DF2": -0.75, "r²SCAN+rVV10": -0.71, "optB88-vdW": -0.73, "RPBE": -0.64, "range": "0.11 eV, 16% of their mean size (0.04 eV without RPBE)", "signs": "agree"}, "rates": {"about": "By transition-state theory, at kT/h over the highest in free energy of the top and the two sides, with no tunnelling, diffusion or count of equivalent paths. Where two fragments meet, a constant is per site, and is to be multiplied by both coverages. The adsorbate's atoms vibrate harmonically on a rigid slab, with imaginary modes and those under 50 cm⁻¹ raised to that, which understates the entropy of what is loosely bound.", "°C": [200, 300, 400], "forward": {"rev-vdW-DF2_zero_point_change_to_the_top_eV": -0.03, "rev-vdW-DF2_prefactor_over_the_top_at_300_°C_per_s": "2.5e+12", "log10_rate_constant_per_s": {"rev-vdW-DF2": [8.8, 9.5, 9.9], "r²SCAN+rVV10": [8.5, 9.2, 9.7], "optB88-vdW": [8.3, 9.1, 9.6], "RPBE": [7.6, 8.4, 9.0], "range": [1.2, 1.1, 0.9], "range_without_RPBE": [0.5, 0.4, 0.3]}}, "backward": {"rev-vdW-DF2_zero_point_change_to_the_top_eV": 0.01, "rev-vdW-DF2_prefactor_over_the_top_at_300_°C_per_s": "4.2e+12", "log10_rate_constant_per_s": {"rev-vdW-DF2": [0.6, 2.7, 4.2], "r²SCAN+rVV10": [0.8, 2.8, 4.3], "optB88-vdW": [0.4, 2.6, 4.1], "RPBE": [0.6, 2.7, 4.2], "range": [0.4, 0.2, 0.2], "range_without_RPBE": [0.4, 0.2, 0.2]}}, "from_the_gas": {"about": "Of an ideal gas that is trapped at every collision, and then either leaves or takes this step, on 15 sites a nm².", "collisions_per_site_and_s_at_10_Pa": [6500.0, 5900.0, 5500.0], "log10_chance_per_collision": {"rev-vdW-DF2": [-1.9, -2.2, -2.3], "r²SCAN+rVV10": [-1.2, -1.5, -1.8], "optB88-vdW": [-1.6, -1.9, -2.1], "RPBE": [-12.4, -10.8, -9.7], "range": [11.2, 9.3, 7.9], "range_without_RPBE": [0.7, 0.7, 0.5]}}}, "in_rev-vdW-DF2": {"apart": {"SiCl3F*": "Cl to 1 Co", "SiCl3*": "Cl to 1 Co; Si to 1 Co", "F*": "F to 1 Si"}, "along_the_path": {"before": {"eV_against_the_top_on_the_structures_mesh": -0.27, "parting_F1–Si2_Å": 1.59, "bonded": "Cl to 1 Co"}, "top": {"eV_against_the_top_on_the_structures_mesh": 0.0, "parting_F1–Si2_Å": 1.59, "bonded": "Cl to 1 Co (×2)"}, "after": {"eV_against_the_top_on_the_structures_mesh": -0.73, "parting_F1–Si2_Å": 1.6, "bonded": "Si to 1 Si; Cl to 1 Co (×2)"}}, "at_the_top": {"bonds_to_the_slab_Å": {"Cl3–Co(s)": [2.41], "Cl5–Co(s)": [2.39]}, "own_bonds_Å": {"F1–Si2": 1.59, "Si2–Cl3": 2.13, "Si2–Cl4": 2.05, "Si2–Cl5": 2.14}, "bader_charge_e": -0.17, "bader_charges_e": {"F1": -0.85, "Si2": 2.75, "Cl3": -0.68, "Cl4": -0.71, "Cl5": -0.67}, "work_function_eV": {"clean": 4.79, "with_it": 4.79}, "d_band_centre_of_the_bonded_atoms_when_clean_eV": -1.05, "largest_move_of_a_slab_atom_Å": 0.1, "wavenumbers_cm-1": "112i 30 45 58 67 87 142 178 185 213 233 323 476 508 864", "structure_Å": "F1 0.00 0.00 2.83; Si2 1.14 1.12 2.90; Cl3 0.38 3.04 2.38; Cl4 1.46 1.41 4.90; Cl5 3.05 0.31 2.36; Co(s) -0.05 3.01 0.01; Co(s) 3.08 -0.13 0.02"}}, "notes": ["SiCl3F* is taken as it lands from the gas, with no full bond from its Si to the slab. A form with one may be much lower, and may be the one in which it lands on another face.", "In RPBE the reactant lies above the free molecule at this structure, so that method's rates here mean little."], "run_times": ["a search for a fragment's poses with the learned potential PET-MAD (101 atoms): 615 s on 16 vCPUs (AMD EPYC).", "a search for a step's saddles with the learned potential PET-MAD, 2 runs (101 atoms): 1,420 to 1,797 s each on 16 vCPUs (Intel Xeon).", "rev-vdW-DF2 search for a saddle and its ends in our DFT code, with the learned potential PET-MAD choosing the steps, 2 runs (101 atoms): 683 to 1,012 s each on 16 vCPUs (AMD EPYC, Intel Xeon).", "rev-vdW-DF2 relaxation of a slab in our DFT code (96 atoms): 26 s on 16 vCPUs (AMD EPYC).", "rev-vdW-DF2 single point on a slab in our DFT code, with a search for lower electronic states, 3 runs (96 to 101 atoms): 18 to 992 s each on 16 vCPUs (AMD EPYC).", "r²SCAN+rVV10 single point on a slab in our DFT code, with a search for lower electronic states, 2 runs (96 to 101 atoms): 173 to 491 s each on 16 vCPUs (AMD EPYC, Intel Xeon).", "optB88-vdW single point on a slab in our DFT code, with a search for lower electronic states, 2 runs (96 to 101 atoms): 42 to 47 s each on 16 vCPUs (AMD EPYC).", "RPBE single point on a slab in our DFT code, with a search for lower electronic states, 2 runs (96 to 101 atoms): 36 to 50 s each on 16 vCPUs (AMD EPYC).", "searches for saddles and their ends with a learned potential, and not DFT (101 atoms): 16 s on one shared H100.", "rev-vdW-DF2 force constants of an adsorbate by finite differences in our DFT code (101 atoms): 1,485 s on 16 vCPUs (Intel Xeon)."]}